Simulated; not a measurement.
{"formula": "HfNbRu2", "space_group": "P4/mmm", "property": "plasma frequency and Fermi velocity", "method": {"name": "r²SCAN", "program": "The DFT code and BoltzTraP2 26.3.1", "known_error": "In our tests on 28 metals, its plasma frequencies missed the measured ones by 13% in the median and were mostly too high, most of all in the magnets Fe and FeSn, at 1.7 and 2.6 times the measured."}, "notes": ["BoltzTraP2 interpolated the bands from 288 irreducible k-points. The sums over the Fermi surface are at 300 K, without spin–orbit coupling. The plasma frequency is Drude's, unscreened. All electrons are taken to have one mean free path λ, which isn't calculated. Correlations that make electrons heavier are left out.", "These are the figures of the magnetic order that is given, and can change much with that order."], "caution": "The crystal's structure or ground state is in some doubt; see the notes after the results.", "structure": {"cell": {"a": 3.177, "c": 6.448}, "sites": [["Hf", "1a", 0, 0, 0], ["Nb", "1b", 0, 0, 0.5], ["Ru", "2h", 0.5, 0.5, 0.2525]], "relaxed_in": "r²SCAN", "starting_structure": "a calculated one from the Alexandria database"}, "values": {"plasma_frequency_eV": 4.37, "rms_fermi_velocity_1e5_m_per_s": 3.86, "resistivity_times_mean_free_path_1e-16_ohm_m2": 11.3, "lowest_plasma_frequency_eV": 4.06, "highest_plasma_frequency_eV": 4.52, "resistivity_times_mean_free_path_along_best_axis_1e-16_ohm_m2": 11.0, "resistivity_times_mean_free_path_along_worst_axis_1e-16_ohm_m2": 12.1, "spin_polarisation_of_current_percent": 7}, "ground_state": {"method": "r²SCAN", "program": "dft", "energy_above_hull_meV_per_atom": 54, "magnetic_order": "ferromagnetic", "kind_of_order_is_decided_in_this_method": false}, "notes_on_the_results": {"notes": ["The plasma frequency is 4.52 eV in the ab plane and 4.06 along c, with a root mean square of 4.37.", "The resistivity times λ is 11.0 × 10⁻¹⁶ Ω m² in the ab plane and 12.1 along c, with a harmonic mean of 11.3.", "The mean plasma frequency is 3.20 eV for the majority spin and 2.98 eV for the minority spin, which add in squares. In these sums the two spins have 0.52 and 0.28 states per eV and atom, with root-mean-square velocities of 3.50 and 4.46 × 10⁵ m/s. With one relaxation time, the current's spin polarisation is 7%, in favour of the majority spin.", "The remaining notes are on the crystal's structure and ground state.", "The magnetic order is undecided, since the lowest states are too close to rank with confidence. DFT often gives a metal weak moments that the real one lacks, so this one's may not be real."]}, "run_times": {"this_property": ["r²SCAN single point with band energies, 3 runs (4 atoms, 3,150 k-points, spin-polarised): from 10 s (bands at 126 k-points) to 11 s (bands at 320 k-points) on 16 vCPUs (AMD EPYC), summing to 31 s.", "BoltzTraP2, band interpolation and Boltzmann transport, 2 runs (4 atoms, 12 bands): 9 s (126 irreducible k-points) and 10 s (288 irreducible k-points) on 4 vCPUs (Intel Xeon).", "Together these used 9.5 vCPU-minutes."]}}